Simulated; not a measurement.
{"formula": "InP", "space_group": "F-43m", "property": "the gap and the moments in HISS, a hybrid with two range separations", "method": {"name": "a middle-range hybrid, starting from the crystal as relaxed in r²SCAN+rVV10", "program": "dft", "run_in": "HISS", "in_general": "HISS has exact exchange only at middle range (Lucero et al., 2012). Spin–orbit coupling and zero-point motion are left out. Allowing for those, in our tests it usually beat HSE06 in main-group semiconductors above 1.5 eV (tetrahedral ones mostly within 0.3), copper and silver halides, and wide-gap ionic crystals, though there it stays too narrow. Narrower gaps were too wide, and transition-metal oxides' by up to 3 eV. The DFT code gives the levels and the moments, and our own scripts find the band edges among them.", "caveats": ["The authors of HISS fitted its three parameters partly to the band gaps of a small set of solids, and this crystal may have been among them."]}, "notes": ["The DFT code calculated the crystal as relaxed in r²SCAN+rVV10, with no atom moved, in HISS, which has exact exchange only at middle range, on PBE: at most 36%, where two electrons are 0.8 Å apart, and none where they meet or are far apart."], "structure": {"cell": {"a": 5.886}, "sites": [["In", "4a", 0, 0, 0], ["P", "4c", 0.25, 0.25, 0.25]], "relaxed_in": "r²SCAN+rVV10", "starting_structure": "a measured one from the Crystallography Open Database"}, "values": {"band_gap_by_HISS_in_eV": 1.8, "excess_of_the_least_direct_gap_over_the_band_gap_by_HISS_in_eV": 0}, "notes_on_the_results": {"notes": ["Band gap (HISS): 1.80 eV, direct, at Γ. r²SCAN+rVV10's own gap is 1.06 eV, and direct."]}, "run_times": {"this_calculation": ["HISS single point with band energies (2 atoms, 7×7×7 k-mesh, bands at 2 k-points): 13 s on 16 vCPUs (Intel Xeon)."]}}